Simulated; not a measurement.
{"material": "P6₃/mmc Ti₃Al(0001) on Pm-3m LaB₆(111)", "family": "joints between two conductors", "design": {"substrate": "LaB6", "film": "Ti3Al", "fit": 1}, "method": "One abrupt interface between two stoichiometric slabs in vacuum, at 0 K, with the film strained to the substrate. Indices are on the axes of each space group's standard setting. Each crystal was relaxed beforehand in r²SCAN+rVV10 in VASP. The learned potential PET-MAD ranked its faces and endings, and with D3 chose the arrangement, and but for magnetic metals and some other magnets set the film's thinning and inner displacements and each slab's far face, which DFT holds as they are. r²SCAN+rVV10 in our DFT code (PAW, 480 eV, dipole correction) relaxed up to 6 Å on each side of the interface, and the same atoms of each slab alone, for up to three pairs of endings. The values are those of the pair with the highest work of separation less the cost of its two cuts, which is the potential's less what the bare slabs gain in DFT.", "check_against_measurements": {"summary": "The works were compared with published values for 30 pairs. The 6 pairs of solid elements, whose values rest on estimated surface energies, were 0.27 J/m² off (root mean square), but the 24 of a metal on a carbide, nitride or boride, mostly measured as liquid drops and then raised by 28% (the median by which the solid metals' calculated surface energies exceed their liquids' measured surface tensions), were 1.3 J/m² too high on average, and their differences hardly beat predicting none (1.15 against 1.26 J/m²). The work functions of 41 faces, nearly all of elements, were 0.31 eV off, and 0.11 eV too low on average. Works between other compounds, and the distance, are unchecked. About a fifth of the library was added after this comparison: most of its magnets, ordered alloys and semimetals, every crystal of over 24 atoms, and those with Pr, Nd or a noble gas.", "properties": {"work of separation": {"bar": "missed, with an error in a change of 1.18 J/m², against a bar of 0.45 and 1.44 for predicting no change", "least_change_taken_as_resolved": "1.45 J/m²"}, "contact potential": {"bar": "missed, with an error in a change of 0.41 eV, against a bar of 0.30 and 0.82 for predicting no change", "least_change_taken_as_resolved": "0.45 eV"}}}, "warnings": ["Nothing tests how far the two crystals would react in time, or whether this interface could be grown. Other faces, endings or oxygen contents can give very different values."], "substrate": {"formula": "LaB6", "space_group": "Pm-3m", "lattice_lengths_A": [4.148, 4.148, 4.148], "face": "(111)", "cells_in_the_ending": 1, "outer_planes_before_relaxing": "B₃, La at 0.5 Å, B₃ at 1.0 Å, B₃ at 2.4 Å", "on_the_relaxed_bare_face": "each element's outermost atom lies at a depth of 0.0 Å for B and 0.4 Å for La", "bare_work_function_eV": 3.88}, "film": {"formula": "Ti3Al", "space_group": "P6_3/mmc", "lattice_lengths_A": [5.74, 5.74, 4.624], "face": "(0001)", "cells_in_the_ending": 1, "outer_planes_before_relaxing": "Ti₃Al, Ti₃Al at 2.3 Å", "on_the_relaxed_bare_face": "each element's outermost atom lies at a depth of 0.0 Å for Al and 0.1 Å for Ti", "note": "The lattice lengths are the unstrained crystal's, and the bare levels the strained film's.", "bare_work_function_eV": 4.28}, "fit": "1 cell of Ti₃Al(0001) on 1 of LaB₆(111), with [1-210] along [10-1], in 29.8 Å² and 55 atoms; the film is strained by +2.2% and +2.2% in the plane and −1.1% along its normal", "values": {"work_of_separation_J_per_m2": 3.73, "shortest_distance_across_A": 2.34, "contact_potential_eV": 0.39}, "standard_errors": {}, "definitions": {"work_of_separation_J_per_m2": "The energy to part the interface into two relaxed slabs, with the film still strained.", "shortest_distance_across_A": "The shortest distance between an atom of the substrate and one of the film.", "contact_potential_eV": "The film's work function less the substrate's, on the bare faces that join."}, "search": ["the learned potential PET-MAD, with D3's dispersion, relaxed 32 placings, and has a work of separation of 3.84 J/m² for this one", "LaB₆ ends, before relaxing and in one cell of its face, in B₃, La at 0.5 Å, B₃ at 1.0 Å, B₃ at 2.4 Å", "Ti₃Al ends, before relaxing and in one cell of its face, in Ti₃Al, Ti₃Al at 2.3 Å"], "other_endings": [], "bonding": "shortest distance across 2.34 Å (Al–B, the film's atom first); contacts within 1.17 times their covalent radii and 0.7 Å of both atoms' shortest: Al–B 6.7 per nm² at 2.34 Å, Ti–B 33.6 per nm² at 2.36–2.63 Å", "structure": {"cell_A": [[5.866, 0.0, 0.0], [-2.933, 5.08, 0.0], [0.0, 0.0, 34.56]], "symbols": "B B B La B B B B B B La B B B B B B La B B B B B B La B B B B B B La B B B Ti Ti Ti Al Ti Ti Ti Al Ti Ti Ti Al Ti Ti Ti Al Ti Ti Ti Al", "substrate_atoms": 35, "positions_from_the_learned_potential_A": [[5.06, 0.46, 6.54], [2.94, 4.15, 6.53], [0.81, 0.46, 6.53], [-0.01, 3.38, 6.94], [3.8, 1.2, 7.27], [2.93, 2.69, 7.26], [2.07, 1.2, 7.26], [2.06, 2.2, 8.74], [2.93, 0.69, 8.75], [3.8, 2.2, 8.75], [2.94, 5.07, 9.3], [0.88, 2.88, 9.72], [-0.0, 4.4, 9.72], [-0.88, 2.88, 9.72], [-0.88, 3.9, 11.17], [-0.0, 2.37, 11.17], [0.88, 3.9, 11.17], [2.93, 1.69, 11.64], [-2.06, 4.57, 12.14], [-0.0, 1.01, 12.14], [2.05, 4.58, 12.14], [4.98, 0.51, 13.56], [2.93, 4.06, 13.56], [0.88, 0.51, 13.56], [-0.0, 3.38, 14.28], [3.81, 1.19, 14.55], [2.93, 2.71, 14.55], [2.06, 1.19, 14.55], [2.03, 2.21, 16.0], [2.93, 0.65, 16.01], [3.84, 2.22, 16.01], [5.85, 0.01, 16.27], [0.93, 2.85, 17.13], [0.06, 4.43, 17.12], [-0.87, 2.81, 17.12], [3.02, 1.64, 27.92], [-0.12, 1.64, 27.92], [1.45, 4.35, 27.92], [-1.48, 4.24, 28.03], [-0.04, 3.41, 25.73], [2.94, 3.41, 25.73], [1.45, 0.83, 25.73], [4.38, 0.86, 25.67], [2.95, 1.69, 23.41], [-0.04, 1.68, 23.41], [1.45, 4.27, 23.41], [-1.48, 4.24, 23.41], [0.0, 3.38, 21.24], [2.99, 3.36, 21.1], [1.52, 0.8, 21.1], [4.4, 0.85, 21.15], [2.98, 1.66, 18.19], [0.01, 1.72, 19.03], [1.45, 4.21, 19.03], [-1.4, 4.19, 18.89]], "relaxed_positions_A": [[5.06, 0.46, 6.54], [2.94, 4.15, 6.53], [0.81, 0.46, 6.53], [-0.01, 3.38, 6.94], [3.8, 1.2, 7.27], [2.93, 2.69, 7.26], [2.07, 1.2, 7.26], [2.06, 2.2, 8.74], [2.93, 0.69, 8.75], [3.8, 2.2, 8.75], [2.94, 5.07, 9.3], [0.88, 2.88, 9.72], [-0.0, 4.4, 9.72], [-0.88, 2.88, 9.72], [-0.88, 3.9, 11.17], [0.0, 2.37, 11.17], [0.88, 3.9, 11.17], [2.93, 1.69, 11.64], [-2.05, 4.57, 12.12], [0.0, 1.02, 12.13], [2.05, 4.57, 12.13], [4.99, 0.51, 13.56], [2.94, 4.06, 13.56], [0.89, 0.51, 13.56], [0.01, 3.38, 14.14], [3.82, 1.18, 14.53], [2.94, 2.71, 14.53], [2.06, 1.18, 14.53], [2.04, 2.21, 15.98], [2.94, 0.64, 15.98], [3.85, 2.22, 15.98], [5.86, 0.0, 16.26], [0.93, 2.85, 17.1], [0.06, 4.42, 17.09], [-0.87, 2.82, 17.09], [3.02, 1.64, 27.91], [-0.12, 1.64, 27.92], [1.45, 4.35, 27.91], [-1.49, 4.24, 28.02], [-0.04, 3.41, 25.72], [2.94, 3.41, 25.72], [1.45, 0.83, 25.73], [4.38, 0.86, 25.66], [2.95, 1.69, 23.41], [-0.05, 1.68, 23.4], [1.44, 4.28, 23.41], [-1.49, 4.24, 23.41], [-0.02, 3.4, 21.23], [2.99, 3.37, 21.1], [1.51, 0.81, 21.1], [4.39, 0.85, 21.14], [3.02, 1.64, 18.14], [-0.0, 1.74, 19.0], [1.43, 4.21, 19.0], [-1.41, 4.2, 18.91]], "largest_force_eV_per_A": 0.015}, "run_times": ["structure search with the learned potential PET-MAD and D3 (55 atoms): 165 s on 16 vCPUs (AMD EPYC).", "r²SCAN+rVV10 relaxation of a slab in our DFT code, 3 runs (20 to 55 atoms): 34 to 121 s each on 16 vCPUs (AMD EPYC, Intel Xeon).", "r²SCAN+rVV10 single point of a slab in our DFT code, 3 runs (20 to 55 atoms): 13 to 54 s each on 16 vCPUs (AMD EPYC, Intel Xeon)."]}